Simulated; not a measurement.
{"formula": "LaTiO3", "space_group": "Pm-3m", "property": "core-level binding energy in X-ray photoemission", "of": {"line": "La 3d5/2"}, "method": {"name": "HSE06 without the valence electrons' spin–orbit coupling, with a core electron lifted to the Fermi level on one atom in a supercell of 40 atoms, and the valence electrons relaxed (ΔSCF)", "program": "dft", "known_error": "In our tests without moments, this calculation in HSE06 put 15 measured lines of elements past Ti too low by 0.4 to 2.8 eV, so only differences between one element's crystals should be set against measurements."}, "notes": ["The spins were started in the crystal's ferromagnetic order, but without its U.", "A real line of La is often split, since a hole can change the filling of the f shell or couple to it, and this gives only one energy for it.", "The energies are the calculation's own, with no measured line to set their scale. In the supercell, the DFT code's search for a lower state of the electrons was off. Satellites, vibrations and surfaces are left out.", "The remaining notes are on the crystal's structure and ground state.", "A real form can lie above another if it is made at high pressure or temperature. DFT can also misrank two forms, as r²SCAN puts rutile above anatase, and hcp Co above bcc.", "r²SCAN+U can choose the wrong magnetic order, or give one to a crystal that really has none.", "A U can give moments to a compound with one d electron that really has none, as it does the metal SrVO₃, and VO₂, whose ions really pair."], "caution": "Some of these results are doubtful; see the notes after them.", "values": {"binding_energy_from_the_fermi_level_eV": null, "counted_from": "the Fermi level"}, "structure": {"cell": {"a": 3.946}, "sites": [["La", "1a", 0, 0, 0], ["Ti", "1b", 0.5, 0.5, 0.5], ["O", "3c", 0, 0.5, 0.5]], "relaxed_in": "r²SCAN+U (U = 1.4 eV on Ti)", "starting_structure": "a calculated one from the Materials Project"}, "ground_state": {"method": "r²SCAN+U", "program": "dft", "energy_above_hull_meV_per_atom": 107, "magnetic_order": "ferromagnetic", "kind_of_order_is_decided_in_this_method": false}, "notes_on_the_results": {"notes": ["Without any hole, the electrons ended with other moments in HSE06, and so not in the crystal's own state. These numbers are that other state's, and aren't counted as this crystal's values.", "These are the figures that aren't counted. La 826.70 eV.", "The remaining notes are on the crystal's structure and ground state.", "The crystal lies 107 meV per atom above another structure of this formula, a measured one (COD 1532652) in space group Pnma.", "The magnetic order is undecided, since the lowest states are too close to rank with confidence.", "The crystal comes out as a metal with its U, which suits insulators: a U favours moments, and an order of charges or orbitals that would open a gap can be missed."]}, "run_times": {"this_property": ["HSE06 single point, 2 runs (5 atoms, 432 k-points, spin-polarised): 40 to 58 s each on 16 vCPUs.", "HSE06 ΔSCF core-level binding energy from a ground state and a core-hole run (40 atoms, 54 k-points, spin-polarised): 18 min on 16 vCPUs (AMD EPYC).", "r²SCAN+U single point (5 atoms, 432 k-points, spin-polarised): 17 s on 4 vCPUs (Intel Xeon).", "r²SCAN single point, 2 runs (5 atoms, 432 k-points, spin-polarised): 12 to 17 s each on 4 vCPUs (Intel Xeon).", "r²SCAN ΔSCF core-level binding energy from a ground state and a core-hole run (40 atoms, 54 k-points, spin-polarised): 1.7 min on 16 vCPUs (Intel Xeon).", "Together these used 5.6 vCPU-hours."]}}